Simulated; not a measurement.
{"material": "amorphous Ge₀.₅Ta₀.₅O₁.₃₇N₀.₅₉ on 4H-SiC", "family": "amorphous insulators on GaN and silicon carbide", "design": {"channel": "4H-SiC", "host": "Ta", "guest": "Ge", "share": 0.5, "nitrogen": 0.3}, "what": "one periodic stack of amorphous Ge₀.₅Ta₀.₅O₁.₃₇N₀.₅₉ and 4H-SiC(0001), with two interfaces", "formula": "Ta17C120Ge17H24N23O54Si120", "method": "Quenched from the melt with the learned potential PET-MAD, and partly relaxed in r²SCAN with the channel's inner planes held. The barriers use this stack's line-up, HSE06 edges for the channel, and dielectric-dependent PBE0 edges for the vibrating glass. The channel is two mirrored halves, whose backs are capped with hydrogen and face each other across a gap.", "check_against_measurements": {"summary": "Barriers for holes were compared with 18 photoemission values from three groups, mostly of simple oxides on GaN. A change of insulator within one group's values was 0.63 eV off, against 1.03 eV for predicting no change, but among the metal oxides alone it was hardly better than predicting no change. Barriers for electrons failed the same check (1.6 eV off, no better than no change), and oxynitrides, the interface's own dipole and the other properties are unchecked.", "properties": {"barrier for holes": {"bar": "missed, with an error in a change of 0.63 eV, where 0.5 was allowed and predicting no change gives 1.03", "least_change_taken_as_resolved": "0.65 eV"}}, "failed": {"barrier for electrons": "an error in a change of 1.63 eV, against a bar of 0.50 and 1.60 for predicting no change"}}, "known_limit": "Against 12 measured cases on GaN and SiC, ten of this method's conduction edges were within about 0.8 eV, as often high as low. MgO's was about 3 eV too low, and that of an oxide of Al and Ti 1.5 eV too high. So a change in the barrier for electrons between insulators was no better than predicting none.", "caveats": ["By our own rule, a cell is partly crystallised if its cations' strongest Bragg peak is over half a perfect crystal's. Glassy ones have 0.15 to 0.4 of it, and some lie between.", "The hybrid's gaps of these glasses can miss those of real films by about 2 eV either way. Silica's is 9.9 eV against a measured 8.9 (Afanas'ev and Stesmans, 2000), and MgO's barriers on GaN are 2.3 eV for holes and 0.1 for electrons, against a measured 1.2 and 2.8 (Supardan and colleagues, 2019)."], "quench_ps": 13.8, "partly_crystallised": false, "strongest_bragg_peak_of_the_cations": 0.285, "barriers_ev": {"electrons": 0.369, "holes": 1.056}, "r2scan_gap_at_one_k_point_ev": 0.001, "largest_force_left_ev_angstrom": 0.07, "structure_from_learned_potential": {"lattice_angstrom": [[9.228, 5.328, 0.0], [-9.228, 5.328, 0.0], [0.0, 0.0, 45.288]], "sites_fractional": [["Si", 0.9989, 0.5003, 0.6054], ["Si", 0.1669, 0.8368, 0.6075], ["Si", 0.0017, 0.0021, 0.6077], ["Si", 0.1695, 0.3329, 0.6047], ["Si", 0.3367, 0.669, 0.6046], ["Si", 0.3332, 0.168, 0.6047], ["Si", 0.4989, 0.5011, 0.6033], ["Si", 0.6639, 0.8311, 0.6042], ["Si", 0.4989, 0.9966, 0.6051], ["Si", 0.6722, 0.3317, 0.6049], ["Si", 0.8232, 0.6577, 0.6075], ["Si", 0.8364, 0.1661, 0.6064], ["C", 0.168, 0.6693, 0.5926], ["C", 0.3333, 0.0013, 0.5913], ["C", 0.1669, 0.1661, 0.5904], ["C", 0.3325, 0.5006, 0.5903], ["C", 0.4997, 0.8332, 0.5896], ["C", 0.5028, 0.334, 0.5919], ["C", 0.6652, 0.6653, 0.5903], ["C", 0.8346, 0.9996, 0.5923], ["C", 0.6682, 0.1632, 0.5916], ["C", 0.8336, 0.5, 0.5906], ["C", 0.9957, 0.8303, 0.594], ["C", 0.0017, 0.3333, 0.5915], ["Si", 0.1668, 0.6676, 0.5503], ["Si", 0.3329, 0.0, 0.5499], ["Si", 0.1662, 0.166, 0.5495], ["Si", 0.3329, 0.5002, 0.5492], ["Si", 0.4998, 0.8334, 0.5491], ["Si", 0.5006, 0.3333, 0.5498], ["Si", 0.6668, 0.6665, 0.5493], ["Si", 0.834, 0.0003, 0.5503], ["Si", 0.6672, 0.1658, 0.5499], ["Si", 0.8335, 0.5005, 0.5497], ["Si", 0.9989, 0.8326, 0.5511], ["Si", 0.0001, 0.3331, 0.5499], ["C", 0.1667, 0.5, 0.5357], ["C", 0.3333, 0.8333, 0.5357], ["C", 0.1667, 1.0, 0.5357], ["C", 0.3333, 0.3333, 0.5357], ["C", 0.5, 0.6667, 0.5357], ["C", 0.5, 0.1667, 0.5357], ["C", 0.6667, 0.5, 0.5357], ["C", 0.8333, 0.8333, 0.5357], ["C", 0.6667, 1.0, 0.5357], ["C", 0.8333, 0.3333, 0.5357], ["C", 0.0, 0.6667, 0.5357], ["C", 0.0, 0.1667, 0.5357], ["Si", 0.1667, 0.5, 0.4939], ["Si", 0.3333, 0.8333, 0.4939], ["Si", 0.1667, 1.0, 0.4939], ["Si", 0.3333, 0.3333, 0.4939], ["Si", 0.5, 0.6667, 0.4939], ["Si", 0.5, 0.1667, 0.4939], ["Si", 0.6667, 0.5, 0.4939], ["Si", 0.8333, 0.8333, 0.4939], ["Si", 0.6667, 1.0, 0.4939], ["Si", 0.8333, 0.3333, 0.4939], ["Si", 0.0, 0.6667, 0.4939], ["Si", 0.0, 0.1667, 0.4939], ["C", 0.1667, 0.6667, 0.48], ["C", 0.3333, 0.0, 0.48], ["C", 0.1667, 0.1667, 0.48], ["C", 0.3333, 0.5, 0.48], ["C", 0.5, 0.8333, 0.48], ["C", 0.5, 0.3333, 0.48], ["C", 0.6667, 0.6667, 0.48], ["C", 0.8333, 0.0, 0.48], ["C", 0.6667, 0.1667, 0.48], ["C", 0.8333, 0.5, 0.48], ["C", 0.0, 0.8333, 0.48], ["C", 0.0, 0.3333, 0.48], ["Si", 0.1667, 0.6667, 0.4383], ["Si", 0.3333, 0.0, 0.4383], ["Si", 0.1667, 0.1667, 0.4383], ["Si", 0.3333, 0.5, 0.4383], ["Si", 0.5, 0.8333, 0.4383], ["Si", 0.5, 0.3333, 0.4383], ["Si", 0.6667, 0.6667, 0.4383], ["Si", 0.8333, 0.0, 0.4383], ["Si", 0.6667, 0.1667, 0.4383], ["Si", 0.8333, 0.5, 0.4383], ["Si", 0.0, 0.8333, 0.4383], ["Si", 0.0, 0.3333, 0.4383], ["C", 1.0, 0.5, 0.4245], ["C", 0.1667, 0.8333, 0.4245], ["C", 0.0, 0.0, 0.4245], ["C", 0.1667, 0.3333, 0.4245], ["C", 0.3333, 0.6667, 0.4245], ["C", 0.3333, 0.1667, 0.4245], ["C", 0.5, 0.5, 0.4245], ["C", 0.6667, 0.8333, 0.4245], ["C", 0.5, 1.0, 0.4245], ["C", 0.6667, 0.3333, 0.4245], ["C", 0.8333, 0.6667, 0.4245], ["C", 0.8333, 0.1667, 0.4245], ["Si", 1.0, 0.5, 0.3827], ["Si", 0.1667, 0.8333, 0.3827], ["Si", 0.0, 0.0, 0.3827], ["Si", 0.1667, 0.3333, 0.3827], ["Si", 0.3333, 0.6667, 0.3827], ["Si", 0.3333, 0.1667, 0.3827], ["Si", 0.5, 0.5, 0.3827], ["Si", 0.6667, 0.8333, 0.3827], ["Si", 0.5, 1.0, 0.3827], ["Si", 0.6667, 0.3333, 0.3827], ["Si", 0.8333, 0.6667, 0.3827], ["Si", 0.8333, 0.1667, 0.3827], ["C", 0.1667, 0.6667, 0.3688], ["C", 0.3333, 0.0, 0.3688], ["C", 0.1667, 0.1667, 0.3688], ["C", 0.3333, 0.5, 0.3688], ["C", 0.5, 0.8333, 0.3688], ["C", 0.5, 0.3333, 0.3688], ["C", 0.6667, 0.6667, 0.3688], ["C", 0.8333, 0.0, 0.3688], ["C", 0.6667, 0.1667, 0.3688], ["C", 0.8333, 0.5, 0.3688], ["C", 0.0, 0.8333, 0.3688], ["C", 0.0, 0.3333, 0.3688], ["H", 0.1667, 0.6667, 0.3452], ["H", 0.3333, 0.0, 0.3452], ["H", 0.1667, 0.1667, 0.3452], ["H", 0.3333, 0.5, 0.3452], ["H", 0.5, 0.8333, 0.3452], ["H", 0.5, 0.3333, 0.3452], ["H", 0.6667, 0.6667, 0.3452], ["H", 0.8333, 0.0, 0.3452], ["H", 0.6667, 0.1667, 0.3452], ["H", 0.8333, 0.5, 0.3452], ["H", 0.0, 0.8333, 0.3452], ["H", 0.0, 0.3333, 0.3452], ["Si", 0.0007, 0.4951, 0.9983], ["Si", 0.1686, 0.8366, 0.0011], ["Si", 0.9998, 0.0041, 0.9987], ["Si", 0.1705, 0.3387, 0.0002], ["Si", 0.337, 0.6706, 0.0002], ["Si", 0.3314, 0.1653, 0.9988], ["Si", 0.5065, 0.5057, 0.0012], ["Si", 0.6727, 0.8382, 0.9999], ["Si", 0.5045, 0.0139, 0.996], ["Si", 0.6717, 0.3394, 0.0003], ["Si", 0.8404, 0.6693, 0.002], ["Si", 0.8333, 0.165, 0.0011], ["C", 0.166, 0.6654, 0.013], ["C", 0.3364, 0.003, 0.0141], ["C", 0.1675, 0.1698, 0.013], ["C", 0.3371, 0.5029, 0.0146], ["C", 0.5038, 0.8415, 0.0119], ["C", 0.5006, 0.3341, 0.0132], ["C", 0.6717, 0.6704, 0.0151], ["C", 0.8356, 0.002, 0.015], ["C", 0.6695, 0.1713, 0.0137], ["C", 0.8394, 0.502, 0.0143], ["C", 0.0032, 0.8392, 0.0143], ["C", 0.0019, 0.3329, 0.0139], ["Si", 0.1662, 0.666, 0.0551], ["Si", 0.3346, 0.0007, 0.0552], ["Si", 0.1666, 0.167, 0.055], ["Si", 0.3339, 0.5003, 0.0558], ["Si", 0.5007, 0.8357, 0.0544], ["Si", 0.4997, 0.3329, 0.0552], ["Si", 0.6673, 0.6675, 0.056], ["Si", 0.8338, 0.0001, 0.0559], ["Si", 0.6663, 0.1667, 0.0552], ["Si", 0.8348, 0.5, 0.0557], ["Si", 0.0006, 0.835, 0.0556], ["Si", 0.0003, 0.3333, 0.0555], ["C", 0.1667, 0.5, 0.0694], ["C", 0.3333, 0.8333, 0.0694], ["C", 0.1667, 1.0, 0.0694], ["C", 0.3333, 0.3333, 0.0694], ["C", 0.5, 0.6667, 0.0694], ["C", 0.5, 0.1667, 0.0694], ["C", 0.6667, 0.5, 0.0694], ["C", 0.8333, 0.8333, 0.0694], ["C", 0.6667, 1.0, 0.0694], ["C", 0.8333, 0.3333, 0.0694], ["C", 0.0, 0.6667, 0.0694], ["C", 0.0, 0.1667, 0.0694], ["Si", 0.1667, 0.5, 0.1112], ["Si", 0.3333, 0.8333, 0.1112], ["Si", 0.1667, 1.0, 0.1112], ["Si", 0.3333, 0.3333, 0.1112], ["Si", 0.5, 0.6667, 0.1112], ["Si", 0.5, 0.1667, 0.1112], ["Si", 0.6667, 0.5, 0.1112], ["Si", 0.8333, 0.8333, 0.1112], ["Si", 0.6667, 1.0, 0.1112], ["Si", 0.8333, 0.3333, 0.1112], ["Si", 0.0, 0.6667, 0.1112], ["Si", 0.0, 0.1667, 0.1112], ["C", 0.1667, 0.6667, 0.1251], ["C", 0.3333, 0.0, 0.1251], ["C", 0.1667, 0.1667, 0.1251], ["C", 0.3333, 0.5, 0.1251], ["C", 0.5, 0.8333, 0.1251], ["C", 0.5, 0.3333, 0.1251], ["C", 0.6667, 0.6667, 0.1251], ["C", 0.8333, 0.0, 0.1251], ["C", 0.6667, 0.1667, 0.1251], ["C", 0.8333, 0.5, 0.1251], ["C", 0.0, 0.8333, 0.1251], ["C", 0.0, 0.3333, 0.1251], ["Si", 0.1667, 0.6667, 0.1668], ["Si", 0.3333, 0.0, 0.1668], ["Si", 0.1667, 0.1667, 0.1668], ["Si", 0.3333, 0.5, 0.1668], ["Si", 0.5, 0.8333, 0.1668], ["Si", 0.5, 0.3333, 0.1668], ["Si", 0.6667, 0.6667, 0.1668], ["Si", 0.8333, 0.0, 0.1668], ["Si", 0.6667, 0.1667, 0.1668], ["Si", 0.8333, 0.5, 0.1668], ["Si", 0.0, 0.8333, 0.1668], ["Si", 0.0, 0.3333, 0.1668], ["C", 1.0, 0.5, 0.1806], ["C", 0.1667, 0.8333, 0.1806], ["C", 0.0, 0.0, 0.1806], ["C", 0.1667, 0.3333, 0.1806], ["C", 0.3333, 0.6667, 0.1806], ["C", 0.3333, 0.1667, 0.1806], ["C", 0.5, 0.5, 0.1806], ["C", 0.6667, 0.8333, 0.1806], ["C", 0.5, 1.0, 0.1806], ["C", 0.6667, 0.3333, 0.1806], ["C", 0.8333, 0.6667, 0.1806], ["C", 0.8333, 0.1667, 0.1806], ["Si", 1.0, 0.5, 0.2224], ["Si", 0.1667, 0.8333, 0.2224], ["Si", 0.0, 0.0, 0.2224], ["Si", 0.1667, 0.3333, 0.2224], ["Si", 0.3333, 0.6667, 0.2224], ["Si", 0.3333, 0.1667, 0.2224], ["Si", 0.5, 0.5, 0.2224], ["Si", 0.6667, 0.8333, 0.2224], ["Si", 0.5, 1.0, 0.2224], ["Si", 0.6667, 0.3333, 0.2224], ["Si", 0.8333, 0.6667, 0.2224], ["Si", 0.8333, 0.1667, 0.2224], ["C", 0.1667, 0.6667, 0.2363], ["C", 0.3333, 0.0, 0.2363], ["C", 0.1667, 0.1667, 0.2363], ["C", 0.3333, 0.5, 0.2363], ["C", 0.5, 0.8333, 0.2363], ["C", 0.5, 0.3333, 0.2363], ["C", 0.6667, 0.6667, 0.2363], ["C", 0.8333, 0.0, 0.2363], ["C", 0.6667, 0.1667, 0.2363], ["C", 0.8333, 0.5, 0.2363], ["C", 0.0, 0.8333, 0.2363], ["C", 0.0, 0.3333, 0.2363], ["H", 0.1667, 0.6667, 0.2599], ["H", 0.3333, 0.0, 0.2599], ["H", 0.1667, 0.1667, 0.2599], ["H", 0.3333, 0.5, 0.2599], ["H", 0.5, 0.8333, 0.2599], ["H", 0.5, 0.3333, 0.2599], ["H", 0.6667, 0.6667, 0.2599], ["H", 0.8333, 0.0, 0.2599], ["H", 0.6667, 0.1667, 0.2599], ["H", 0.8333, 0.5, 0.2599], ["H", 0.0, 0.8333, 0.2599], ["H", 0.0, 0.3333, 0.2599], ["N", 0.632, 0.3605, 0.8383], ["O", 0.3129, 0.1451, 0.9633], ["O", 0.443, 0.129, 0.9073], ["O", 0.0537, 0.5583, 0.8147], ["Ta", 0.3681, 0.5261, 0.9393], ["N", 0.7593, 0.9574, 0.9058], ["Ge", 0.4276, 0.2334, 0.769], ["Ta", 0.6543, 0.8404, 0.7162], ["O", 0.6485, 0.8159, 0.6393], ["N", 0.808, 0.8196, 0.7382], ["O", 0.0746, 0.0829, 0.7465], ["Ge", 0.1719, 0.0093, 0.6664], ["O", 0.4612, 0.7629, 0.8309], ["O", 0.3307, 0.1794, 0.641], ["N", 0.7753, 0.2404, 0.9092], ["Ta", 0.6803, 0.157, 0.7625], ["Ge", 0.1743, 0.4969, 0.6939], ["O", 0.4107, 0.3774, 0.7499], ["O", 0.8786, 0.0225, 0.6969], ["Ta", 0.0567, 0.7544, 0.8165], ["N", 0.5731, 0.0498, 0.7952], ["Ta", 0.3064, 0.409, 0.8778], ["O", 0.0632, 0.8943, 0.6971], ["O", 0.9836, 0.1963, 0.9192], ["O", 0.1734, 0.947, 0.9053], ["N", 0.1019, 0.9228, 0.8429], ["Ge", 0.0359, 0.3657, 0.9366], ["O", 0.645, 0.0248, 0.8576], ["O", 0.183, 0.3311, 0.6407], ["O", 0.3428, 0.5011, 0.6842], ["Ge", 0.8436, 0.0158, 0.9428], ["O", 0.3359, 0.6538, 0.9647], ["O", 0.7142, 0.6713, 0.9126], ["N", 0.6987, 0.8415, 0.9625], ["Ta", 0.9829, 0.106, 0.7795], ["O", 0.681, 0.2046, 0.6915], ["N", 0.3574, 0.0283, 0.6905], ["O", 0.8199, 0.5012, 0.69], ["O", 0.1226, 0.1777, 0.8092], ["Ge", 0.5066, 0.6793, 0.6622], ["O", 0.9842, 0.491, 0.6406], ["O", 0.2356, 0.7571, 0.8684], ["N", 0.273, 0.221, 0.8646], ["N", 0.3053, 0.5275, 0.7907], ["O", 0.7748, 0.3469, 0.7864], ["Ge", 0.6485, 0.7714, 0.8935], ["Ge", 0.1116, 0.0992, 0.845], ["O", 0.6679, 0.6313, 0.7956], ["Ge", 0.517, 0.2022, 0.7006], ["O", 0.9683, 0.111, 0.8598], ["Ge", 0.6858, 0.542, 0.6766], ["Ta", 0.3093, 0.9863, 0.9387], ["O", 0.8306, 0.154, 0.965], ["O", 0.504, 0.8223, 0.687], ["O", 0.2098, 0.6746, 0.6902], ["O", 0.4825, 0.5037, 0.6398], ["Ta", 0.4881, 0.9528, 0.83], ["N", 0.1864, 0.8601, 0.6448], ["Ge", 0.6997, 0.678, 0.9504], ["Ge", 0.2836, 0.6868, 0.9005], ["N", 0.8667, 0.6148, 0.8366], ["Ta", 0.8403, 0.3548, 0.6699], ["N", 0.5224, 0.5293, 0.9635], ["Ge", 0.0039, 0.1661, 0.6675], ["Ge", 0.2272, 0.9258, 0.8708], ["O", 0.6656, 0.007, 0.737], ["Ta", 0.8217, 0.1364, 0.8803], ["Ta", 0.4953, 0.2826, 0.8708], ["O", 0.7844, 0.6252, 0.6422], ["O", 0.2226, 0.4907, 0.8519], ["O", 0.6185, 0.3776, 0.9031], ["N", 0.5071, 0.0524, 0.959], ["O", 0.8698, 0.2981, 0.8493], ["O", 0.6856, 0.3559, 0.9647], ["O", 0.6927, 0.3254, 0.64], ["N", 0.0202, 0.0235, 0.6451], ["N", 0.9885, 0.7805, 0.7817], ["Ta", 0.364, 0.5241, 0.7525], ["O", 0.6983, 0.7496, 0.8573], ["O", 0.4878, 0.9782, 0.6405], ["Ta", 0.2631, 0.6191, 0.8203], ["O", 0.1706, 0.8461, 0.9656], ["O", 0.9915, 0.0137, 0.9627], ["N", 0.5438, 0.2068, 0.7419], ["O", 0.4013, 0.0517, 0.8535], ["O", 0.8405, 0.9314, 0.7947], ["Ta", 0.6714, 0.5819, 0.8365], ["N", 0.496, 0.4736, 0.8638], ["N", 0.6403, 0.6787, 0.6892], ["O", 0.1899, 0.1899, 0.6858], ["O", 0.8421, 0.6652, 0.9661], ["O", 0.3323, 0.8319, 0.923], ["N", 0.4479, 0.6601, 0.9025], ["O", 0.1951, 0.481, 0.7328], ["O", 0.3534, 0.6787, 0.6408], ["O", 0.8539, 0.1758, 0.6429], ["O", 0.5151, 0.7134, 0.7442], ["Ge", 0.3454, 0.3393, 0.6662], ["O", 0.3346, 0.3605, 0.9172], ["Ta", 0.8322, 0.4121, 0.8246], ["Ta", 0.6247, 0.2353, 0.9305], ["Ta", 0.3407, 0.863, 0.6703], ["N", 0.5151, 0.3629, 0.6847], ["N", 0.1795, 0.4949, 0.9116], ["O", 0.8927, 0.2061, 0.769], ["O", 0.2712, 0.8161, 0.8118], ["Ge", 0.8195, 0.7702, 0.7756], ["Ge", 0.9706, 0.9521, 0.7184], ["N", 0.0056, 0.3306, 0.6864], ["O", 0.9927, 0.4688, 0.9621], ["O", 0.1794, 0.3641, 0.9634]]}, "structure_after_r2scan": {"lattice_angstrom": [[9.228, 5.328, 0.0], [-9.228, 5.328, 0.0], [0.0, 0.0, 45.288]], "sites_fractional": [["Si", 0.9978, 0.4995, 0.6055], ["Si", 0.1657, 0.8356, 0.6073], ["Si", 0.0001, 0.001, 0.6072], ["Si", 0.1681, 0.3323, 0.6045], ["Si", 0.3348, 0.6675, 0.6044], ["Si", 0.3325, 0.1675, 0.6046], ["Si", 0.4974, 0.4998, 0.6032], ["Si", 0.663, 0.8301, 0.6042], ["Si", 0.4978, 0.9958, 0.6052], ["Si", 0.6706, 0.3307, 0.6048], ["Si", 0.8226, 0.6572, 0.6071], ["Si", 0.835, 0.1655, 0.6064], ["C", 0.1661, 0.6677, 0.5926], ["C", 0.3321, 0.0004, 0.5914], ["C", 0.1657, 0.1651, 0.5904], ["C", 0.3312, 0.4994, 0.5903], ["C", 0.4983, 0.8322, 0.5898], ["C", 0.5017, 0.333, 0.5919], ["C", 0.6639, 0.6643, 0.5904], ["C", 0.8327, 0.9985, 0.5923], ["C", 0.6664, 0.1621, 0.5917], ["C", 0.8323, 0.4989, 0.5906], ["C", 0.9944, 0.8292, 0.5938], ["C", 0.0001, 0.3323, 0.5916], ["Si", 0.1667, 0.6674, 0.5503], ["Si", 0.3332, 0.0002, 0.5499], ["Si", 0.1663, 0.1661, 0.5495], ["Si", 0.3328, 0.5002, 0.5492], ["Si", 0.5, 0.8335, 0.5491], ["Si", 0.5007, 0.3334, 0.5497], ["Si", 0.6667, 0.6664, 0.5493], ["Si", 0.8338, 0.0002, 0.5502], ["Si", 0.667, 0.1657, 0.5499], ["Si", 0.8335, 0.5004, 0.5497], ["Si", 0.999, 0.8326, 0.5509], ["Si", 0.0001, 0.3332, 0.5499], ["C", 0.1667, 0.5, 0.5357], ["C", 0.3333, 0.8333, 0.5357], ["C", 0.1667, 1.0, 0.5357], ["C", 0.3333, 0.3333, 0.5357], ["C", 0.5, 0.6667, 0.5357], ["C", 0.5, 0.1667, 0.5357], ["C", 0.6667, 0.5, 0.5357], ["C", 0.8333, 0.8333, 0.5357], ["C", 0.6667, 1.0, 0.5357], ["C", 0.8333, 0.3333, 0.5357], ["C", 0.0, 0.6667, 0.5357], ["C", 0.0, 0.1667, 0.5357], ["Si", 0.1667, 0.5, 0.4939], ["Si", 0.3333, 0.8333, 0.4939], ["Si", 0.1667, 1.0, 0.4939], ["Si", 0.3333, 0.3333, 0.4939], ["Si", 0.5, 0.6667, 0.4939], ["Si", 0.5, 0.1667, 0.4939], ["Si", 0.6667, 0.5, 0.4939], ["Si", 0.8333, 0.8333, 0.4939], ["Si", 0.6667, 1.0, 0.4939], ["Si", 0.8333, 0.3333, 0.4939], ["Si", 0.0, 0.6667, 0.4939], ["Si", 0.0, 0.1667, 0.4939], ["C", 0.1667, 0.6667, 0.48], ["C", 0.3333, 0.0, 0.48], ["C", 0.1667, 0.1667, 0.48], ["C", 0.3333, 0.5, 0.48], ["C", 0.5, 0.8333, 0.48], ["C", 0.5, 0.3333, 0.48], ["C", 0.6667, 0.6667, 0.48], ["C", 0.8333, 0.0, 0.48], ["C", 0.6667, 0.1667, 0.48], ["C", 0.8333, 0.5, 0.48], ["C", 0.0, 0.8333, 0.48], ["C", 0.0, 0.3333, 0.48], ["Si", 0.1667, 0.6667, 0.4383], ["Si", 0.3333, 0.0, 0.4383], ["Si", 0.1667, 0.1667, 0.4383], ["Si", 0.3333, 0.5, 0.4383], ["Si", 0.5, 0.8333, 0.4383], ["Si", 0.5, 0.3333, 0.4383], ["Si", 0.6667, 0.6667, 0.4383], ["Si", 0.8333, 0.0, 0.4383], ["Si", 0.6667, 0.1667, 0.4383], ["Si", 0.8333, 0.5, 0.4383], ["Si", 0.0, 0.8333, 0.4383], ["Si", 0.0, 0.3333, 0.4383], ["C", 1.0, 0.5, 0.4245], ["C", 0.1667, 0.8333, 0.4245], ["C", 0.0, 0.0, 0.4245], ["C", 0.1667, 0.3333, 0.4245], ["C", 0.3333, 0.6667, 0.4245], ["C", 0.3333, 0.1667, 0.4245], ["C", 0.5, 0.5, 0.4245], ["C", 0.6667, 0.8333, 0.4245], ["C", 0.5, 1.0, 0.4245], ["C", 0.6667, 0.3333, 0.4245], ["C", 0.8333, 0.6667, 0.4245], ["C", 0.8333, 0.1667, 0.4245], ["Si", 1.0, 0.5, 0.3827], ["Si", 0.1667, 0.8333, 0.3827], ["Si", 0.0, 0.0, 0.3827], ["Si", 0.1667, 0.3333, 0.3827], ["Si", 0.3333, 0.6667, 0.3827], ["Si", 0.3333, 0.1667, 0.3827], ["Si", 0.5, 0.5, 0.3827], ["Si", 0.6667, 0.8333, 0.3827], ["Si", 0.5, 1.0, 0.3827], ["Si", 0.6667, 0.3333, 0.3827], ["Si", 0.8333, 0.6667, 0.3827], ["Si", 0.8333, 0.1667, 0.3827], ["C", 0.1667, 0.6667, 0.3688], ["C", 0.3333, 0.0, 0.3688], ["C", 0.1667, 0.1667, 0.3688], ["C", 0.3333, 0.5, 0.3688], ["C", 0.5, 0.8333, 0.3688], ["C", 0.5, 0.3333, 0.3688], ["C", 0.6667, 0.6667, 0.3688], ["C", 0.8333, 0.0, 0.3688], ["C", 0.6667, 0.1667, 0.3688], ["C", 0.8333, 0.5, 0.3688], ["C", 0.0, 0.8333, 0.3688], ["C", 0.0, 0.3333, 0.3688], ["H", 0.1667, 0.6667, 0.3452], ["H", 0.3333, 0.0, 0.3452], ["H", 0.1667, 0.1667, 0.3452], ["H", 0.3333, 0.5, 0.3452], ["H", 0.5, 0.8333, 0.3452], ["H", 0.5, 0.3333, 0.3452], ["H", 0.6667, 0.6667, 0.3452], ["H", 0.8333, 0.0, 0.3452], ["H", 0.6667, 0.1667, 0.3452], ["H", 0.8333, 0.5, 0.3452], ["H", 0.0, 0.8333, 0.3452], ["H", 0.0, 0.3333, 0.3452], ["Si", 0.9985, 0.4924, 0.9979], ["Si", 0.1666, 0.8343, 0.0008], ["Si", 0.9978, 0.0021, 0.9986], ["Si", 0.1681, 0.3344, 0.0018], ["Si", 0.3336, 0.6682, 0.9997], ["Si", 0.331, 0.1645, 0.9992], ["Si", 0.5029, 0.5042, 0.001], ["Si", 0.6714, 0.8372, 0.9999], ["Si", 0.5047, 0.0127, 0.9965], ["Si", 0.669, 0.3381, 0.0008], ["Si", 0.837, 0.6674, 0.0011], ["Si", 0.8323, 0.1643, 0.0008], ["C", 0.1638, 0.6639, 0.0126], ["C", 0.3344, 0.0008, 0.014], ["C", 0.1659, 0.1661, 0.0135], ["C", 0.3349, 0.502, 0.0148], ["C", 0.5012, 0.8385, 0.0117], ["C", 0.4988, 0.3333, 0.0132], ["C", 0.6691, 0.6684, 0.0148], ["C", 0.8339, 0.001, 0.0149], ["C", 0.6688, 0.1708, 0.0137], ["C", 0.8374, 0.5009, 0.0138], ["C", 0.0009, 0.8365, 0.0136], ["C", 0.9998, 0.3311, 0.014], ["Si", 0.1656, 0.6656, 0.0549], ["Si", 0.3345, 0.0004, 0.0553], ["Si", 0.1664, 0.166, 0.0553], ["Si", 0.3339, 0.5006, 0.0559], ["Si", 0.5003, 0.8352, 0.0546], ["Si", 0.4994, 0.333, 0.0553], ["Si", 0.6671, 0.6673, 0.0559], ["Si", 0.8337, 0.0001, 0.0558], ["Si", 0.6665, 0.1668, 0.0553], ["Si", 0.8348, 0.5002, 0.0554], ["Si", 0.0002, 0.8345, 0.0553], ["Si", 0.9998, 0.3331, 0.0556], ["C", 0.1667, 0.5, 0.0694], ["C", 0.3333, 0.8333, 0.0694], ["C", 0.1667, 1.0, 0.0694], ["C", 0.3333, 0.3333, 0.0694], ["C", 0.5, 0.6667, 0.0694], ["C", 0.5, 0.1667, 0.0694], ["C", 0.6667, 0.5, 0.0694], ["C", 0.8333, 0.8333, 0.0694], ["C", 0.6667, 1.0, 0.0694], ["C", 0.8333, 0.3333, 0.0694], ["C", 0.0, 0.6667, 0.0694], ["C", 0.0, 0.1667, 0.0694], ["Si", 0.1667, 0.5, 0.1112], ["Si", 0.3333, 0.8333, 0.1112], ["Si", 0.1667, 1.0, 0.1112], ["Si", 0.3333, 0.3333, 0.1112], ["Si", 0.5, 0.6667, 0.1112], ["Si", 0.5, 0.1667, 0.1112], ["Si", 0.6667, 0.5, 0.1112], ["Si", 0.8333, 0.8333, 0.1112], ["Si", 0.6667, 1.0, 0.1112], ["Si", 0.8333, 0.3333, 0.1112], ["Si", 0.0, 0.6667, 0.1112], ["Si", 0.0, 0.1667, 0.1112], ["C", 0.1667, 0.6667, 0.1251], ["C", 0.3333, 0.0, 0.1251], ["C", 0.1667, 0.1667, 0.1251], ["C", 0.3333, 0.5, 0.1251], ["C", 0.5, 0.8333, 0.1251], ["C", 0.5, 0.3333, 0.1251], ["C", 0.6667, 0.6667, 0.1251], ["C", 0.8333, 0.0, 0.1251], ["C", 0.6667, 0.1667, 0.1251], ["C", 0.8333, 0.5, 0.1251], ["C", 0.0, 0.8333, 0.1251], ["C", 0.0, 0.3333, 0.1251], ["Si", 0.1667, 0.6667, 0.1668], ["Si", 0.3333, 0.0, 0.1668], ["Si", 0.1667, 0.1667, 0.1668], ["Si", 0.3333, 0.5, 0.1668], ["Si", 0.5, 0.8333, 0.1668], ["Si", 0.5, 0.3333, 0.1668], ["Si", 0.6667, 0.6667, 0.1668], ["Si", 0.8333, 0.0, 0.1668], ["Si", 0.6667, 0.1667, 0.1668], ["Si", 0.8333, 0.5, 0.1668], ["Si", 0.0, 0.8333, 0.1668], ["Si", 0.0, 0.3333, 0.1668], ["C", 1.0, 0.5, 0.1806], ["C", 0.1667, 0.8333, 0.1806], ["C", 0.0, 0.0, 0.1806], ["C", 0.1667, 0.3333, 0.1806], ["C", 0.3333, 0.6667, 0.1806], ["C", 0.3333, 0.1667, 0.1806], ["C", 0.5, 0.5, 0.1806], ["C", 0.6667, 0.8333, 0.1806], ["C", 0.5, 1.0, 0.1806], ["C", 0.6667, 0.3333, 0.1806], ["C", 0.8333, 0.6667, 0.1806], ["C", 0.8333, 0.1667, 0.1806], ["Si", 1.0, 0.5, 0.2224], ["Si", 0.1667, 0.8333, 0.2224], ["Si", 0.0, 0.0, 0.2224], ["Si", 0.1667, 0.3333, 0.2224], ["Si", 0.3333, 0.6667, 0.2224], ["Si", 0.3333, 0.1667, 0.2224], ["Si", 0.5, 0.5, 0.2224], ["Si", 0.6667, 0.8333, 0.2224], ["Si", 0.5, 1.0, 0.2224], ["Si", 0.6667, 0.3333, 0.2224], ["Si", 0.8333, 0.6667, 0.2224], ["Si", 0.8333, 0.1667, 0.2224], ["C", 0.1667, 0.6667, 0.2363], ["C", 0.3333, 0.0, 0.2363], ["C", 0.1667, 0.1667, 0.2363], ["C", 0.3333, 0.5, 0.2363], ["C", 0.5, 0.8333, 0.2363], ["C", 0.5, 0.3333, 0.2363], ["C", 0.6667, 0.6667, 0.2363], ["C", 0.8333, 0.0, 0.2363], ["C", 0.6667, 0.1667, 0.2363], ["C", 0.8333, 0.5, 0.2363], ["C", 0.0, 0.8333, 0.2363], ["C", 0.0, 0.3333, 0.2363], ["H", 0.1667, 0.6667, 0.2599], ["H", 0.3333, 0.0, 0.2599], ["H", 0.1667, 0.1667, 0.2599], ["H", 0.3333, 0.5, 0.2599], ["H", 0.5, 0.8333, 0.2599], ["H", 0.5, 0.3333, 0.2599], ["H", 0.6667, 0.6667, 0.2599], ["H", 0.8333, 0.0, 0.2599], ["H", 0.6667, 0.1667, 0.2599], ["H", 0.8333, 0.5, 0.2599], ["H", 0.0, 0.8333, 0.2599], ["H", 0.0, 0.3333, 0.2599], ["N", 0.6227, 0.3477, 0.8394], ["O", 0.3181, 0.1454, 0.9633], ["O", 0.4555, 0.1269, 0.9067], ["O", 0.0428, 0.5544, 0.8144], ["Ta", 0.3329, 0.492, 0.9427], ["N", 0.7392, 0.9562, 0.9059], ["Ge", 0.4005, 0.2116, 0.7682], ["Ta", 0.6484, 0.8418, 0.7166], ["O", 0.6449, 0.8135, 0.6394], ["N", 0.7984, 0.8083, 0.7372], ["O", 0.0613, 0.0727, 0.7469], ["Ge", 0.1687, 0.0076, 0.6664], ["O", 0.4482, 0.7606, 0.8338], ["O", 0.3271, 0.1781, 0.6412], ["N", 0.8069, 0.2782, 0.9103], ["Ta", 0.6714, 0.1547, 0.7635], ["Ge", 0.1712, 0.4945, 0.6944], ["O", 0.3966, 0.3675, 0.7515], ["O", 0.8718, 0.0163, 0.6967], ["Ta", 0.0436, 0.7492, 0.8173], ["N", 0.565, 0.0451, 0.7957], ["Ta", 0.3044, 0.415, 0.8779], ["O", 0.0613, 0.8924, 0.697], ["O", 0.9742, 0.186, 0.9184], ["O", 0.1768, 0.9586, 0.9058], ["N", 0.0883, 0.9168, 0.8441], ["Ge", 0.9853, 0.358, 0.9301], ["O", 0.6382, 0.03, 0.8588], ["O", 0.18, 0.3282, 0.6407], ["O", 0.3381, 0.4977, 0.6841], ["Ge", 0.8394, 0.0133, 0.9426], ["O", 0.3278, 0.6498, 0.9641], ["O", 0.7063, 0.6758, 0.9116], ["N", 0.696, 0.8402, 0.9623], ["Ta", 0.9716, 0.1025, 0.7793], ["O", 0.678, 0.2049, 0.6921], ["N", 0.3537, 0.0274, 0.6902], ["O", 0.8169, 0.5003, 0.6898], ["O", 0.1079, 0.1718, 0.8097], ["Ge", 0.5018, 0.6753, 0.6618], ["O", 0.9818, 0.4898, 0.6408], ["O", 0.2071, 0.7409, 0.8704], ["N", 0.2698, 0.2231, 0.8635], ["N", 0.301, 0.5325, 0.7913], ["O", 0.7646, 0.3437, 0.7866], ["Ge", 0.6289, 0.7673, 0.8931], ["Ge", 0.1068, 0.0974, 0.8453], ["O", 0.6556, 0.6264, 0.7961], ["Ge", 0.5129, 0.2004, 0.7012], ["O", 0.9565, 0.1011, 0.8602], ["Ge", 0.6841, 0.5411, 0.6758], ["Ta", 0.3084, 0.985, 0.9386], ["O", 0.8231, 0.1491, 0.9647], ["O", 0.5005, 0.8181, 0.6868], ["O", 0.2064, 0.6724, 0.6903], ["O", 0.4794, 0.5007, 0.6398], ["Ta", 0.4792, 0.9512, 0.8312], ["N", 0.1833, 0.8589, 0.6449], ["Ge", 0.6867, 0.6728, 0.9494], ["Ge", 0.2736, 0.6787, 0.9016], ["N", 0.8559, 0.6071, 0.8374], ["Ta", 0.8369, 0.3536, 0.6698], ["N", 0.5116, 0.5256, 0.9627], ["Ge", 0.0001, 0.1652, 0.6675], ["Ge", 0.213, 0.9149, 0.8715], ["O", 0.6563, 0.0024, 0.7373], ["Ta", 0.8217, 0.1349, 0.8802], ["Ta", 0.486, 0.2778, 0.871], ["O", 0.7844, 0.626, 0.642], ["O", 0.2063, 0.4785, 0.8513], ["O", 0.6154, 0.3796, 0.9039], ["N", 0.5072, 0.0528, 0.9589], ["O", 0.8636, 0.2909, 0.8489], ["O", 0.6769, 0.3526, 0.9647], ["O", 0.689, 0.3239, 0.6402], ["N", 0.0173, 0.0221, 0.6451], ["N", 0.9746, 0.7773, 0.783], ["Ta", 0.3584, 0.5201, 0.7534], ["O", 0.6907, 0.7518, 0.8569], ["O", 0.4842, 0.9761, 0.6407], ["Ta", 0.2515, 0.6164, 0.8213], ["O", 0.1717, 0.8445, 0.9649], ["O", 0.9884, 0.0118, 0.9625], ["N", 0.5315, 0.1989, 0.7425], ["O", 0.3868, 0.0425, 0.8543], ["O", 0.8233, 0.9281, 0.7929], ["Ta", 0.6635, 0.5832, 0.8375], ["N", 0.4938, 0.4731, 0.8639], ["N", 0.635, 0.6743, 0.6884], ["O", 0.1855, 0.1879, 0.6858], ["O", 0.8304, 0.6604, 0.965], ["O", 0.3351, 0.8356, 0.9215], ["N", 0.4284, 0.6446, 0.9001], ["O", 0.1915, 0.4794, 0.7333], ["O", 0.3496, 0.6753, 0.6408], ["O", 0.8507, 0.1741, 0.643], ["O", 0.5118, 0.7071, 0.7437], ["Ge", 0.3401, 0.3375, 0.6657], ["O", 0.3284, 0.3522, 0.9159], ["Ta", 0.8219, 0.4059, 0.8251], ["Ta", 0.6318, 0.2464, 0.9297], ["Ta", 0.3371, 0.861, 0.6703], ["N", 0.5111, 0.3609, 0.6844], ["N", 0.1636, 0.4856, 0.9123], ["O", 0.8834, 0.2041, 0.7682], ["O", 0.2611, 0.8139, 0.8136], ["Ge", 0.805, 0.7646, 0.7755], ["Ge", 0.962, 0.943, 0.7182], ["N", 0.0026, 0.3287, 0.6862], ["O", 0.9865, 0.4614, 0.9619], ["O", 0.1797, 0.3467, 0.9654]]}, "definitions": "The barrier for holes is the channel's valence edge less the insulator's, and that for electrons is the insulator's conduction edge less the channel's. By our own rule, the glass's valence edge passes over one filled level for every 20 anions, which in oxides usually puts it 0.2 to 0.7 eV under the highest, and with nitrogen can put it further. Its conduction edge passes over up to as many empty levels that are spread over fewer than ten atoms.", "run_times": ["r²SCAN and HSE06 on the channel's crystal (8 atoms): 8 s on 16 vCPUs (Intel Xeon).", "melt, quench and vibrations of the glass with PET-MAD, 6 runs (107 atoms): 2,219 to 2,381 s each on 4 vCPUs (AMD EPYC).", "r²SCAN relaxation of the glass in the DFT code, 6 runs (107 atoms): 186 to 744 s each on 16 vCPUs (AMD EPYC, Intel Xeon).", "levels of the glass in the DFT code, once with HSE06 and twice with dielectric-dependent PBE0, 6 runs (107 atoms): 331 to 685 s each on 16 vCPUs (AMD EPYC, Intel Xeon).", "melt and quench of the insulator on the channel with PET-MAD, 10 runs (279 atoms): 1,032 to 4,275 s each on 16 vCPUs (AMD EPYC, Intel Xeon).", "r²SCAN relaxation of the stack in the DFT code, 10 runs (375 atoms): 176 to 463 s each on 16 vCPUs (AMD EPYC, Intel Xeon)."]}